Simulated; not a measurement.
{"formula": "RbAuTe", "space_group": "Pmma", "property": "Seebeck coefficient against doping and temperature", "of": {"carriers": "holes"}, "method": {"name": "Boltzmann equation at a constant relaxation time, on r²SCAN's bands with spin–orbit coupling and without rVV10", "program": "The DFT code and BoltzTraP2 26.3.1", "known_error": "In our only tests with gaps over 1 eV in r²SCAN, on three oxides and TiCoSb, whose gaps reach 2.2 eV, it fell short of all 14 measured coefficients, typically by a third."}, "notes": ["BoltzTraP2 interpolated the bands from 515 k-points that symmetry leaves distinct, and misses further points near the edges by about 1 meV.", "Each mass is that of one parabolic band with as many holes and the same conductivity or Seebeck coefficient. Those are of the holes alone, and count the undoped crystal's own among them.", "The values without an axis are for grains of all orientations side by side.", "While one sign of carrier conducts, the coefficient depends on how the relaxation time changes with energy, and not on its length. The second set of values has scattering in proportion to the density of states, which in doped crystals missed measurements by more, nearly always falling short, and sometimes had the wrong sign.", "The highest power factor is sought among the dopings of 10¹⁷ to 10²¹ per cm³ that give the coefficient the carriers' own sign, and leave the Fermi level within 0.5 eV of the gap.", "Doping only moves the Fermi level in the static crystal's bands, which is crude at 10²¹ per cm³. Phonon drag and polarons are left out, and whether the crystal can be so doped or so heated isn't calculated.", "The remaining notes are on the crystal's structure and ground state.", "Without spin–orbit coupling, a narrow gap in r²SCAN+rVV10 of a compound of Sb, Te, Hg or Tl can be too wide as well as too narrow.", "With spin–orbit coupling a gap in r²SCAN+rVV10 is usually too narrow, so it needn't be nearer the real one than the gap without."], "caution": "Some of these results are doubtful; see the notes after them.", "structure": {"cell": {"a": 5.821, "b": 5.03, "c": 7.258}, "sites": [["Rb", "2e", 0.25, 0, 0.2913], ["Au", "2b", 0, 0.5, 0], ["Te", "2f", 0.25, 0.5, 0.6991]], "relaxed_in": "r²SCAN+rVV10", "starting_structure": "a measured one from the Crystallography Open Database"}, "values": {"net_doping_per_cm3": [1e+18, 1e+19, 1e+20, 1e+21], "seebeck_coefficient_microvolt_per_K": {"300 K": [539, 343, 164, 28], "600 K": [625, 427, 233, 57], "900 K": [638, 466, 269, 83]}, "seebeck_coefficient_with_scattering_by_density_of_states_microvolt_per_K": {"300 K": [462, 270, 110, 20], "600 K": [572, 376, 191, 39], "900 K": [519, 426, 234, 56]}, "seebeck_coefficient_by_axis_microvolt_per_K": {"a": {"300 K": [546, 350, 169, 27], "600 K": [628, 430, 235, 55], "900 K": [642, 467, 270, 80]}, "b": {"300 K": [515, 320, 147, 33], "600 K": [612, 414, 224, 67], "900 K": [635, 465, 270, 99]}, "c": {"300 K": [525, 329, 154, 31], "600 K": [618, 420, 228, 59], "900 K": [620, 463, 267, 83]}}, "conductivity_over_relaxation_time_1e18_per_ohm_m_s": {"300 K": [0.056, 0.56, 5.5, 41], "600 K": [0.051, 0.51, 5.0, 38], "900 K": [0.047, 0.45, 4.4, 35]}, "conductivity_over_relaxation_time_by_axis_1e18_per_ohm_m_s": {"a": {"300 K": [0.12, 1.2, 12, 95], "600 K": [0.12, 1.2, 11, 88], "900 K": [0.11, 1.0, 10, 80]}, "b": {"300 K": [0.025, 0.24, 2.1, 14], "600 K": [0.019, 0.19, 1.8, 13], "900 K": [0.017, 0.16, 1.6, 13]}, "c": {"300 K": [0.022, 0.21, 2.0, 14], "600 K": [0.018, 0.18, 1.7, 13], "900 K": [0.016, 0.15, 1.5, 12]}}, "undoped_seebeck_coefficient_microvolt_per_K": {"600 K": -123, "900 K": -109}, "undoped_seebeck_coefficient_with_scattering_by_density_of_states_microvolt_per_K": {"600 K": -717, "900 K": -508}, "undoped_seebeck_coefficient_by_axis_microvolt_per_K": {"a": {"600 K": -73, "900 K": -66}, "b": {"600 K": -167, "900 K": -128}, "c": {"600 K": -329, "900 K": -291}}, "undoped_conductivity_over_relaxation_time_1e18_per_ohm_m_s": {"600 K": 0.00021, "900 K": 0.012}, "undoped_conductivity_over_relaxation_time_by_axis_1e18_per_ohm_m_s": {"a": {"600 K": 0.00045, "900 K": 0.026}, "b": {"600 K": 8.1e-05, "900 K": 0.0045}, "c": {"600 K": 9.1e-05, "900 K": 0.0056}}, "undoped_carriers_of_each_sign_per_cm3": {"600 K": 1700000000000000.0, "900 K": 1e+17}, "fermi_level_below_the_valence_band_top_eV": {"300 K": [-0.09, -0.03, 0.05, 0.24], "600 K": [-0.24, -0.12, 0.01, 0.23], "900 K": [-0.42, -0.24, -0.05, 0.22]}, "conductivity_mass_in_electron_masses": {"300 K": [0.5, 0.5, 0.51, 0.69], "600 K": [0.55, 0.55, 0.57, 0.74], "900 K": [0.62, 0.62, 0.63, 0.81]}, "seebeck_mass_in_electron_masses": {"300 K": [1.4, 1.4, 1.5, 0.93], "600 K": [1.4, 1.4, 1.4, 0.96], "900 K": [1.3, 1.3, 1.2, 0.96]}, "highest_power_factor_over_relaxation_time_1e10_W_per_m_K2_s": {"300 K": 15, "600 K": 30, "900 K": 40}, "doping_at_that_power_factor_per_cm3": {"300 K": 2e+20, "600 K": 2e+20, "900 K": 3e+20}, "seebeck_coefficient_at_that_power_factor_microvolt_per_K": {"300 K": 136, "600 K": 171, "900 K": 179}, "gap_of_these_bands_eV": 1.08}, "ground_state": {"method": "r²SCAN+rVV10", "program": "dft", "energy_above_hull_meV_per_atom": 0, "magnetic_order": "none"}, "notes_on_the_results": {"notes": ["The undoped crystal's own electrons and holes change the coefficient by 10 μV/K or more up to 10¹⁸ per cm³ at 900 K, and the second set's often at heavier doping and lower temperature too. Those values hang on the gap, and on giving electrons and holes the same relaxation time. r²SCAN usually makes a gap too narrow. HSE06 gives these bands a gap of 1.40 eV.", "The bands have a gap of 1.08 eV, against a gap of 1.21 eV without spin–orbit coupling.", "Within 0.3 eV of their top, the valence bands have maxima at Γ (one valley) and at the zone-boundary point k = (0, 0, 0.5) (one valley, 0.01 eV lower). Here k is in the reciprocal axes of the conventional cell. Valleys with a barrier of under 15 meV between them count as one.", "The undoped values hang on the gap, and the coefficient above all on the assumption that electrons and holes have the same relaxation time. At 600 K they hold only for a perfect crystal, since a real one's defects can outnumber so few carriers. At 600 K the coefficient can be tens of μV/K off, since the sums count no state over 18 kT from the Fermi level. At 300 K the gap is too wide for the sums to give them."]}, "run_times": {"this_property": ["r²SCAN single point, 2 runs (6 atoms): 5 s (48 k-points) and 5 s (180 k-points) on 4 vCPUs.", "r²SCAN single point with band energies, 2 runs (6 atoms, 48 k-points): 5 s (bands at 8 k-points) and 8 s (bands at 72 k-points) on 4 vCPUs (AMD EPYC).", "r²SCAN+SOC single point with band energies, 4 runs (6 atoms, 48 k-points): from 9 s (bands at 42 k-points) to 30 s (bands at 197 k-points) on 16 vCPUs (AMD EPYC), summing to 79 s.", "BoltzTraP2, band interpolation and Boltzmann transport (6 atoms, 8 bands, 515 irreducible k-points): 15 s on 4 vCPUs (AMD EPYC).", "BoltzTraP2, band interpolation and search for valleys (6 atoms, 8 bands, 515 irreducible k-points): 11 s on 4 vCPUs (AMD EPYC).", "Together these used 24 vCPU-minutes."]}}